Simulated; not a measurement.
{"film": "amorphous In–Ga oxide (In:Ga = 1:5)", "defect": "one added H", "method": "Plane-wave PAW DFT in VASP 6.6.1, with the potentials In_d, Ga_d_GW, Zn, O and H, at 450 eV, in a periodic amorphous cell of about 72 metal atoms, made self-consistent at the one k-point (¼, ¼, ¼). Each run begins with a rough one in PBEsol, which in a charged cell gives a BRMIX warning, as it starts from neutral atoms. Every run is a single point at a structure that r²SCAN relaxed in our DFT code, in a cell that a learned potential had quenched. A defect's structure is a minimum from a search about one site. It needn't be the lowest there, nor its charge the stable one. The cell has one defect for about 100 O, and a uniform background cancels any charge. Its O are matched to the perfect film's by the least movement, which also names any vacant site, and a distance from the defect is from the nearest of that site and its H. r²SCAN and LAK are meta-GGAs, and HSE06 is a screened hybrid. A shift is a core electron's binding energy, as XPS sees it, less its element's mean in the perfect cell. An initial-state shift has no hole, and is that of the depth of r²SCAN's 1s level, for the metals too. A shift with the hole comes from the cost in total energy of taking an electron from one atom's O 1s, In 3d, Ga 2p or Zn 2p shell and out of the cell, while the valence electrons relax, without spin, and the atoms and the other core electrons are held. That cost less the 1s level's depth is set against its mean over eight O, or two atoms of that metal, drawn at random from the perfect cell, and the difference is added to the initial-state shift. A defect's cell is aligned with the perfect one on the levels of the half of the atoms that lie furthest from the defect. The atoms described are any hydroxyl's O, the nearest metal to any H on metal and, where electrons are trapped, the nearby metal or pair of metals whose spheres gain most s electrons in r²SCAN. Beside an H, those must also match the metals that hold the electrons in our DFT code. If that leaves no O or no metal, the most changed one is added, which is that within 4 Å whose 1s level the defect moves most, up or down. In, Ga and Zn count as bonded to O within 2.65, 2.35 and 2.5 Å, and to H within 2.45, 2.2 and 2.25, and H to O within 1.3.", "film's_making": "The film is modelled by 8 cubic, periodic and stoichiometric cells of 180 atoms, with no surface and no hydrogen of their own. A learned potential cooled each from a melt, at 10 K/ps from 1,900 to 700 K, at no pressure. r²SCAN relaxed the cells to zero pressure, though a cube keeps a shear stress of about 1 GPa, and aged them: it put a vacancy (neutral, and +2) or a proton at each O, or a hydride beside each metal atom, relaxed, undid that and relaxed again, and kept any form that was over 0.04 eV lower with no O–O or metal–metal bond. A wider search can still find lower ones. A sputtered or ALD film isn't made so, and its structure may differ.", "known_errors": "An initial-state shift can have the wrong sign beside a defect: in our first 450 or so defects, r²SCAN's hole added 0.4 to 1.0 eV at a hydroxyl, and took 0.3 to 1.0 eV from a metal with trapped electrons, 0.2 ± 0.1 from a hydride's metal and 0.1 ± 0.2 from an O beside a vacancy. Beside a charged defect that was alone, with no free carriers, the shifts would be roughly 0.2 eV higher for each positive charge and lower for each negative one, which can be 100% of them, and that isn't added. The few drawn atoms leave the zero of the shifts with a hole unsure by about 0.04 eV, or 8% of a shift of 0.5 eV. In five defects' cells, a cutoff of 600 eV or four k-points moved r²SCAN's shifts by at most 0.01 eV, or 2% of their mean size. Between gases, such shifts were within about 5% of those of PySCF with all electrons, though each metal had only two or three gases. No larger cell was tried, and no second code has repeated a film.", "lab_check": "Against hydroxyls' measured O 1s shifts in eight crystalline hydroxides and oxyhydroxides, r²SCAN's were 14% (0.16 eV) off on average, mostly too small, which passes our bar of 25%. LAK's and HSE06's were 12% off. In amorphous InGaZnO₄, ZnGa₂O₄ and ZnAl₂O₄, seven separations of O 1s from a metal's line, less the same in that metal's own oxide, were 92% (0.23 eV) off in r²SCAN, which misses that bar, though the sources themselves scatter by 0.1 to 0.3 eV. The shifts of metal–metal bonds in GaSe and InSe had the right sign and were 33% too small, but are too few for a test. No shift at a vacancy or a hydride was checked.", "series": "XPS shifts: added H atoms in amorphous In–Ga oxide (In:Ga = 1:5)", "cell": {"name": "cell 8, site 99", "atoms_with_no_defect": "In12 Ga60 O108", "side_Å": 12.98, "film's_density_g/cm³": 5.5}, "charge": "−1", "hydrogen_is": "H on metal", "atoms_within_4_Å_of_the_defect_or_described_below,_by_their_numbers_in_this_cell,_xyz_in_Å": "H 180: 0.00 0.00 0.00; Ga 58: -0.47 -1.42 -0.31; In 10: 1.47 0.77 1.43; O 137: 2.29 0.65 -0.48; O 121: -1.81 0.46 1.89; O 141: 0.88 -0.98 2.34; O 179: -1.22 -1.36 -1.97; O 98: 0.81 2.57 0.33; Ga 68: 1.21 2.00 -1.40; O 177: -1.65 -2.04 1.00; O 99: -2.63 0.89 -0.80; O 152: -0.03 1.06 -2.73; O 159: 0.72 -2.86 -0.37; Ga 26: -1.89 0.38 -2.44; Ga 38: -1.11 -1.13 2.73; Ga 41: -3.37 0.41 0.85; Ga 50: 3.31 -0.91 -0.97; O 87: 3.17 -1.62 0.80; In 11: 1.62 -2.95 1.51; O 167: 2.34 -1.01 -2.68; O 94: 0.66 2.23 2.89", "about_this_form": ["This form came from a search for H on metal, which usually isn't the lowest at this charge: in r²SCAN a hydroxyl beside a metal–metal bond is often lower."], "atoms": [{"line": "O 1s of atom 137", "is": "the most changed O within 4 Å", "neighbours_(and_how_many_O_each_metal_has)": "Ga at 1.93 Å (5 O), Ga at 1.95 Å (5 O), In at 2.08 Å (5 O), Ga at 2.29 Å (5 O)", "from_the_defect_Å": 2.43, "in_the_perfect_film": "Ga at 1.84 Å (4 O), Ga at 1.92 Å (5 O), In at 2.12 Å (5 O)", "moved_from_there_Å": 1.68, "initial-state_shift_in_r²SCAN_eV": -0.43, "of_which_the_change_from_the_perfect_film_eV": -0.74, "shift_with_the_hole_eV": {"r²SCAN": -0.58, "LAK": -0.63, "HSE06": -0.58}}, {"line": "Ga 2p of atom 58", "is": "the nearest metal to an H on metal", "neighbours": "O at 1.82, 1.87 and 1.87 Å; H at 1.53 Å; nearest metal Ga at 3.13 Å", "from_the_defect_Å": 1.53, "in_the_perfect_film": "O at 1.81, 1.84, 1.86 and 1.89 Å; nearest metal In at 3.15 Å", "moved_from_there_Å": 0.19, "initial-state_shift_in_r²SCAN_eV": 0.08, "of_which_the_change_from_the_perfect_film_eV": -0.14, "shift_with_the_hole_eV": {"r²SCAN": -0.05, "LAK": -0.07, "HSE06": -0.08}}], "other_atoms_within_4_Å": {"columns": "the atom (and its neighbours), its distance from the defect in Å, its initial-state shift in r²SCAN, and the change in that from the perfect film, in eV", "rows": ["In 10 (5 O and 1 H, was 5 O) 2.19 0.10 -0.09", "O 121 (InGa2) 2.66 -0.69 -0.12", "O 141 (In3Ga) 2.68 0.11 0.00", "O 179 (Ga3) 2.68 0.17 -0.07", "O 98 (InGa2) 2.72 -0.07 -0.02", "Ga 68 (5 O) 2.72 0.29 0.08", "O 177 (Ga3) 2.81 0.22 -0.09", "O 99 (InGa2) 2.89 -0.31 -0.23", "O 152 (Ga4) 2.93 0.54 0.12", "O 159 (InGa2) 2.97 0.34 0.00", "Ga 26 (5 O) 3.11 0.11 0.00", "Ga 38 (6 O) 3.16 -0.26 0.01", "Ga 41 (5 O, was 4 O) 3.50 -0.33 -0.10", "Ga 50 (5 O, was 4 O) 3.56 -0.39 -0.64", "O 87 (InGa2) 3.65 -0.88 -0.47", "In 11 (6 O) 3.69 -0.24 -0.14", "O 167 (Ga3) 3.70 -0.13 -0.41", "O 94 (In2Ga2) 3.71 0.66 0.03"]}, "initial-state_shifts_in_r²SCAN_of_the_cell's_108_O": {"mean_change_from_the_perfect_film_of_the_12_within_4_Å_eV": -0.17, "greatest_eV": {"here": 0.89, "at_the_same_sites_in_the_perfect_film": 0.89}, "number_over_+0.8_eV": {"here": 1, "at_the_same_sites_in_the_perfect_film": 1}}, "rough_addition_to_the_shifts_beside_the_defect_if_it_were_alone,_with_no_background_or_free_carriers,_as_a_point_charge_in_the_film's_calculated_static_permittivity_eV": -0.22, "mean_seconds_for_one_hole_on_16_vCPUs,_with_the_last_two_starting_from_r²SCAN's_orbitals": {"the start in PBEsol": 309, "r²SCAN": 625, "LAK": 696, "HSE06": 4559}, "run_times": ["r²SCAN ground state, with core levels and field gradients, in VASP, 2 runs (180 to 181 atoms): 579 to 735 s each on 16 vCPUs (AMD EPYC, Intel Xeon).", "single points with a core hole in r²SCAN, then LAK, then HSE06, in VASP, 2 runs (181 atoms): 4,133 to 8,249 s each on 16 vCPUs (Intel Xeon).", "LAK ground state, with core levels and field gradients, in VASP (181 atoms): 826 s on 16 vCPUs (AMD EPYC).", "HSE06 ground state, with core levels and field gradients, in VASP (181 atoms): 3,264 s on 16 vCPUs (Intel Xeon)."]}